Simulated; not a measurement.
{"formula": "Rh3Sb", "space_group": "Pm-3m", "property": "optical response and colour of a metal", "method": {"name": "r²SCAN", "program": "dft", "known_error": "In our tests on 21 metals, its reflectance near 633 nm missed the measured one by 4 percentage points in the median, but by 19 to 28 in copper, TiN and AuAl₂, and in an earlier test by 38 in VN."}, "notes": ["The spectrum is that of independent particles, without local fields or spin–orbit coupling. The free electrons' damping isn't calculated, but taken as 0.1 eV. The transitions between bands are smeared by 0.1 eV, and their lifetimes, which would smooth peaks and dips, are left out.", "A reflectance is a flat surface's at normal incidence, and the colour is that of its mirror reflection in daylight. They and ε are means over polarisations. The film is free-standing and has that mean ε, and the sunlight is AM1.5G. The sphere is far smaller than the wavelength, and a value for a range is a mean over photon energy.", "The lowest plasmon is taken as the first energy at which ε₁ rises through zero with an ε₂ under 2, or under 5 if that zero is sharp. The strongest peak of energy loss can lie far higher. Over 8 eV ε₁ often grazes zero, so the plasmon can be many eV wide, and another zero could have counted. Its energy hasn't been tested against measurement."], "values": {"unscreened_plasma_energy_of_free_electrons_eV": 3.58, "lowest_plasmon_eV": 19.97, "interband_onset_eV": null, "reflectance_percent": {"450 nm": 69, "550 nm": 67, "633 nm": 68, "650 nm": 68}, "permittivity_at_633_nm": {"ε1": 3.0, "ε2": 55}, "interband_ε2": {"0.5 eV": 17, "0.75 eV": 20, "1 eV": 34, "1.25 eV": 30, "1.5 eV": 45, "2 eV": 52, "3 eV": 19, "5 eV": 9.7}, "colour_CIELAB": {"L*": 86, "a*": 0, "b*": -1, "C*": 1}, "sunlight_absorbed_by_an_opaque_piece_percent": 37, "daylight_through_a_10_nm_film_percent": 8, "absorption_of_a_small_sphere_in_water_um2_per_um3": {"400 to 700 nm": 7.4, "700 to 1350 nm": 2.0}, "mean_interband_ε2_from_800_to_2500_nm": 30}, "structure": {"cell": {"a": 3.926}, "sites": [["Rh", "3c", 0, 0.5, 0.5], ["Sb", "1a", 0, 0, 0]], "relaxed_in": "r²SCAN", "starting_structure": "a calculated one from the Materials Project"}, "ground_state": {"method": "r²SCAN", "program": "dft", "energy_above_hull_meV_per_atom": 9, "magnetic_order": "none"}, "notes_on_the_results": {"notes": ["The mean ε₁ first rises through zero at 0.49 eV, but with an ε₂ of 27 that is too damped to count as a plasmon. The lowest zero that is sharp, or has little loss, is the plasmon at 19.97 eV.", "Up to 8 eV, the mean ε₂ of the transitions between bands has local peaks of 62 at 1.8 eV and 9.7 at 5.0 eV. It is already over 1 at 0.3 eV, the lowest energy that is looked at, so no onset is given. A clear window, in which it stays under 1 just above the plasmon, is looked for only where the plasmon lies under 5 eV.", "Between 0.5 and 5 eV, a small sphere of it in water absorbs with its most prominent peak at 4.40 eV, where its cross-section for each volume is 66 μm² per μm³ and ε is −2.9 + 7.1i. The sphere's plasmon needs ε₁ near −3.5 and a small ε₂."]}, "run_times": {"this_property": ["r²SCAN single point with independent-particle optics (4 atoms, 11×11×11 k-mesh, 69 bands, k·p interpolation between the k-points): 28 s on 4 vCPUs (AMD EPYC)."]}}